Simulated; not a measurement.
{"formula": "Ag2RhF5", "space_group": "Cmcm", "property": "phonon spectrum", "method": {"name": "harmonic phonons by finite displacements in r²SCAN", "program": "Our DFT code for the forces and phonopy 4.13 for the interpolation, with our own scripts for the force constants and sums", "known_error": "In our tests of r²SCAN, 11 of 136 crystals with a measured structure had an imaginary mode, and in 7 crystals whose lowest mode was at 20i to 73i cm⁻¹, VASP's lay within 9 cm⁻¹ of it."}, "notes": ["The force constants are from frozen waves at 6 distinct wavevectors, on a superlattice that is at least 7 Å across.", "The LO–TO splitting is from Born charges and ε∞ found by perturbation theory in our DFT code with r²SCAN.", "The zone's boundary is listed only where a wave doubles the cell.", "The dispersion's lines are in the reciprocal axes of the conventional cell, and run from Γ up to the wave that doubles the primitive cell. A point with * is interpolated, which is least sure for the lowest branches, and can make a real mode imaginary. At ζ = 0 the longitudinal modes have their shift for that direction. On a superlattice under 10 Å across, a low mode with * can be off by half or more, as one was in our test of HfVGe. A mode with * that lies below the lowest calculated one may be the interpolation's own error.", "A negative frequency is an imaginary one.", "Wavevectors q are in the reciprocal axes of the conventional cell. After ≡ comes the shortest equivalent one.", "The remaining notes are on the crystal's structure and ground state.", "r²SCAN puts Cu's and Ag's filled d levels too high, so such a compound's gap is typically 1 to 2 eV too narrow, and can close."], "caution": "Some of these results are doubtful; see the notes after them.", "structure": {"cell": {"a": 3.992, "b": 12.579, "c": 10.176}, "sites": [["Ag", "8f", 0, 0.1298, 0.1046], ["Rh", "4c", 0, 0.838, 0.25], ["F", "4c", 0, 0.3182, 0.25], ["F", "8f", 0, 0.0522, 0.6137], ["F", "8f", 0, 0.2732, 0.6113]], "relaxed_in": "r²SCAN", "starting_structure": "a calculated one from the Alexandria database"}, "values": {"has_imaginary_modes": true, "most_imaginary_frequency_cm-1": -63, "most_imaginary_at": "q = (1/2, 1/2, 0)", "highest_frequency_cm-1": 583, "optical_frequencies_at_gamma_cm-1": [20, 21, 29, 38, 52, 59, 59, 62, 72, 84, 88, 92, 116, 118, 119, 146, 147, 148, 159, 165, 165, 167, 172, 201, 203, 249, 252, 275, 276, 278, 285, 292, 296, 300, 301, 477, 488, 489, 489, 489, 492, 518, 532, 562, 572], "frequencies_at_zone_boundary_cm-1": {"q = (1/2, 1/2, 0)": [-63, -61, 34, 38, 46, 51, 59, 60, 60, 67, 72, 81, 90, 91, 93, 108, 110, 129, 143, 152, 163, 167, 169, 170, 179, 184, 202, 207, 259, 262, 274, 275, 287, 289, 310, 311, 367, 368, 482, 483, 487, 489, 519, 524, 558, 559, 569, 570], "q = (1/2, 1/2, 1/2)": [-61, -61, 45, 45, 52, 52, 56, 56, 61, 61, 77, 77, 88, 88, 96, 96, 124, 124, 147, 147, 159, 159, 175, 175, 183, 183, 206, 206, 256, 256, 273, 273, 292, 292, 310, 310, 367, 367, 483, 483, 488, 488, 521, 521, 559, 559, 569, 569], "q = (1, 0, 0) ≡ (0, 1, 0)": [-22, 23, 36, 38, 45, 56, 62, 63, 70, 75, 79, 85, 99, 101, 111, 122, 123, 127, 132, 135, 138, 143, 158, 158, 166, 167, 189, 203, 244, 254, 274, 276, 283, 283, 286, 288, 296, 305, 474, 489, 489, 490, 497, 507, 518, 550, 556, 583], "q = (1, 0, 1/2) ≡ (0, 1, 1/2)": [-8, -8, 52, 52, 53, 53, 54, 54, 69, 69, 79, 79, 99, 99, 121, 121, 126, 126, 129, 129, 142, 142, 158, 158, 168, 168, 195, 195, 249, 249, 278, 278, 278, 278, 290, 290, 301, 301, 482, 482, 489, 489, 501, 501, 524, 524, 578, 578], "q = (0, 0, 1/2)": [15, 15, 23, 23, 40, 40, 55, 55, 57, 57, 61, 61, 78, 78, 113, 113, 117, 117, 146, 146, 152, 152, 170, 170, 170, 170, 204, 204, 252, 252, 272, 272, 281, 281, 297, 297, 306, 306, 487, 487, 489, 489, 490, 490, 541, 541, 568, 568]}, "dispersion_cm-1": {"(ζ, 0, 0)": {"ζ = 0": [0, 0, 0, 20, 21, 29, 38, 52, 59, 59, 71, 72, 84, 88, 92, 116, 118, 119, 146, 147, 148, 159, 165, 165, 167, 175, 201, 203, 249, 252, 275, 276, 278, 285, 296, 300, 301, 304, 477, 488, 489, 489, 492, 518, 532, 549, 562, 572], "ζ = 1/2*": [-63, -58, 34, 38, 46, 54, 55, 58, 65, 68, 71, 80, 89, 90, 92, 108, 110, 130, 143, 152, 163, 167, 168, 170, 179, 184, 201, 208, 259, 262, 274, 275, 287, 289, 310, 311, 368, 368, 483, 483, 488, 489, 519, 524, 558, 559, 569, 570], "ζ = 1": [-22, 23, 36, 38, 45, 56, 62, 63, 70, 75, 79, 85, 99, 101, 111, 122, 123, 127, 132, 135, 138, 143, 158, 158, 166, 167, 189, 203, 244, 254, 274, 276, 283, 283, 286, 288, 296, 305, 474, 489, 489, 490, 497, 507, 518, 550, 556, 583]}, "(0, ζ, 0)": {"ζ = 0": [0, 0, 0, 20, 21, 29, 38, 52, 59, 59, 62, 72, 84, 88, 92, 116, 118, 119, 146, 147, 159, 165, 165, 167, 167, 172, 202, 203, 249, 252, 275, 276, 278, 285, 292, 296, 301, 303, 477, 489, 489, 489, 492, 507, 518, 562, 566, 572], "ζ = 1/2*": [-16, 22, 22, 36, 48, 51, 57, 57, 61, 61, 69, 71, 87, 90, 100, 118, 119, 127, 139, 146, 151, 154, 162, 165, 165, 168, 195, 203, 246, 253, 275, 276, 280, 284, 292, 294, 295, 303, 476, 489, 489, 491, 494, 507, 518, 553, 564, 577], "ζ = 1": [-22, 23, 36, 38, 45, 56, 62, 63, 70, 75, 79, 85, 99, 101, 111, 122, 123, 127, 132, 135, 138, 143, 158, 158, 166, 167, 189, 203, 244, 254, 274, 276, 283, 283, 286, 288, 296, 305, 474, 489, 489, 490, 497, 507, 518, 550, 556, 583]}, "(0, 0, ζ)": {"ζ = 0": [0, 0, 0, 20, 29, 32, 38, 52, 59, 59, 62, 72, 88, 92, 105, 116, 118, 119, 146, 147, 148, 159, 165, 167, 167, 172, 201, 203, 249, 252, 275, 276, 278, 285, 292, 300, 301, 308, 486, 488, 489, 489, 489, 492, 532, 552, 562, 572], "ζ = 1/4*": [8, 12, 19, 28, 32, 35, 41, 53, 57, 60, 62, 70, 83, 85, 108, 116, 117, 118, 146, 147, 149, 156, 167, 168, 169, 171, 202, 204, 250, 252, 273, 274, 279, 283, 294, 300, 302, 308, 486, 487, 489, 489, 489, 491, 535, 548, 565, 571], "ζ = 1/2": [15, 15, 23, 23, 40, 40, 55, 55, 57, 57, 61, 61, 78, 78, 113, 113, 117, 117, 146, 146, 152, 152, 170, 170, 170, 170, 204, 204, 252, 252, 272, 272, 281, 281, 297, 297, 306, 306, 487, 487, 489, 489, 490, 490, 541, 541, 568, 568]}}, "density_of_states": {"bin_width_cm-1": 40, "percent_of_modes": [5, 17, 11, 11, 10, 5, 7, 9, 2, 1, 0, 1, 10, 6, 4], "percent_imaginary": 1.9}, "mean_frequency_cm-1": null, "zero_point_energy_meV_per_atom": null, "vibrational_entropy_J_per_K_mol_atoms": null, "isochoric_heat_capacity_J_per_K_mol_atoms": null}, "ground_state": {"method": "r²SCAN", "program": "our DFT code", "energy_above_hull_meV_per_atom": 61, "magnetic_order": "none"}, "notes_on_the_results": {"notes": ["There are imaginary modes at 4 of the 6 wavevectors that were calculated. The lowest calculated mode is 63i cm⁻¹ at q = (1/2, 1/2, 0). It has 91% of its kinetic energy on F. F moves furthest. So the crystal would distort at 0 K, unless zero-point motion prevents it. Heat can make such a structure stable, which harmonic phonons can't show.", "The optical frequencies at Γ are without the shift of the longitudinal modes, which takes none above the highest.", "The sums over the modes don't count as values, since they need every mode to be real. With every imaginary mode, which is 1.9% of all, taken as a real one of the same size, the sums over the zone give a mean frequency of 230 cm⁻¹, a zero-point energy of 42.9 meV per atom, and at 298 K an entropy of 32.4 and a heat capacity of 21.7 J/(K·mol of atoms). The lowest gap in the spectrum runs from 262 to 270 cm⁻¹."]}, "run_times": {"this_property": ["Our DFT code, r²SCAN single point (16 atoms, 192 k-points): 60 s on 4 vCPUs (Intel Xeon).", "Our DFT code, r²SCAN single point, 65 runs: from 14 s (16 atoms, 192 k-points) to 2.0 min (32 atoms, 96 k-points) on 16 vCPUs, summing to 49 min.", "Our DFT code, r²SCAN DFPT permittivity and Born charges with their ground state (16 atoms, 96 k-points, further k-points of its own for the field's response): 72 s on 16 vCPUs (AMD EPYC).", "phonopy, phonon spectrum and thermal properties from given force constants (16 atoms): 4 s on 4 vCPUs (AMD EPYC).", "phonopy, phonon density of states from given force constants (16 atoms): 3 s on 4 vCPUs (AMD EPYC).", "phonopy, phonon dispersion from given force constants (16 atoms): 2 s on 4 vCPUs (AMD EPYC).", "Together these used 14 vCPU-hours."]}}